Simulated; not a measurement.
{"formula": "Re2SbO6", "space_group": "C2/c", "property": "Seebeck coefficient against doping and temperature", "of": {"carriers": "electrons"}, "method": {"name": "Boltzmann equation at a constant relaxation time, on r²SCAN's bands with spin–orbit coupling", "program": "The DFT code and BoltzTraP2 26.3.1", "known_error": "In our tests on six undoped semimetals at 300 K, it had the wrong sign in four, and missed the measured coefficients by 9 to 177 μV/K. In later tests with the DFT code on ScAs and WSi₂, whose bands overlap by over 1 eV, it had the right signs, and missed their small coefficients by up to 7 μV/K. Our only test on a doped crystal whose bands overlap by over 0.1 eV in r²SCAN was Cu₃SbSe₄, which is really a semiconductor, and there it missed measured coefficients by up to 340 μV/K. Our checks add no k-points between the lines that a note describes, so a value can occasionally be off by several times what they show, above all where many bands cross near an edge, as in a supercell."}, "notes": ["Each mass is that of one parabolic band with as many electrons and the same conductivity or Seebeck coefficient. Those are of the electrons alone, and count the undoped crystal's own among them.", "While one sign of carrier conducts, the coefficient depends on how the relaxation time changes with energy, and not on its length. The second set of values has scattering in proportion to the density of states, which in doped crystals missed measurements by more, nearly always falling short, and sometimes had the wrong sign. Among undoped semimetals it had the measured sign in CoSi, NbP, NbAs, TaAs and ScAs, but on r²SCAN's bands not in Fe₂VAl.", "Doping only moves the Fermi level in the static crystal's bands, which is crude at 10²¹ per cm³. Phonon drag and polarons are left out, and whether the crystal can be so doped or so heated isn't calculated."], "caution": "Some of these results are doubtful; see the notes after them.", "values": {"net_doping_per_cm3": [1e+18, 1e+19, 1e+20, 1e+21], "seebeck_coefficient_microvolt_per_K": {"300 K": [-9, -9, -8, -3], "600 K": [-13, -13, -12, -3], "900 K": [-14, -14, -13, -3]}, "seebeck_coefficient_with_scattering_by_density_of_states_microvolt_per_K": {"300 K": [3, 3, 4, 14], "600 K": [6, 6, 7, 14], "900 K": [12, 12, 13, 17]}, "seebeck_coefficient_by_axis_microvolt_per_K": {"best conducting": {"300 K": [-5, -5, -4, 4], "600 K": [-4, -4, -3, 11], "900 K": [-3, -3, -1, -19]}, "second": {"300 K": [-14, -14, -13, -11], "600 K": [-24, -24, -23, -18], "900 K": [-26, -26, -26, 13]}, "third": {"300 K": [-1, -1, -1, -3], "600 K": [3, 3, 3, 2], "900 K": [7, 7, 6, 2]}}, "conductivity_over_relaxation_time_1e18_per_ohm_m_s": {"300 K": [100, 100, 110, 110], "600 K": [100, 100, 100, 100], "900 K": [93, 93, 93, 95]}, "conductivity_over_relaxation_time_by_axis_1e18_per_ohm_m_s": {"best conducting": {"300 K": [170, 170, 170, 170], "600 K": [150, 150, 150, 150], "900 K": [140, 140, 140, 140]}, "second": {"300 K": [140, 140, 140, 150], "600 K": [140, 140, 140, 150], "900 K": [130, 130, 130, 140]}, "third": {"300 K": [7.1, 7.1, 7.1, 7.2], "600 K": [7.2, 7.2, 7.2, 7.2], "900 K": [7.4, 7.4, 7.4, 7.4]}}, "undoped_seebeck_coefficient_microvolt_per_K": {"300 K": -9, "600 K": -13, "900 K": -14}, "undoped_seebeck_coefficient_with_scattering_by_density_of_states_microvolt_per_K": {"300 K": 3, "600 K": 6, "900 K": 12}, "undoped_seebeck_coefficient_by_axis_microvolt_per_K": {"best conducting": {"300 K": -5, "600 K": -4, "900 K": -3}, "second": {"300 K": -14, "600 K": -24, "900 K": -26}, "third": {"300 K": -1, "600 K": 3, "900 K": 7}}, "undoped_conductivity_over_relaxation_time_1e18_per_ohm_m_s": {"300 K": 100, "600 K": 100, "900 K": 93}, "undoped_conductivity_over_relaxation_time_by_axis_1e18_per_ohm_m_s": {"best conducting": {"300 K": 170, "600 K": 150, "900 K": 140}, "second": {"300 K": 140, "600 K": 140, "900 K": 130}, "third": {"300 K": 7.1, "600 K": 7.2, "900 K": 7.4}}, "undoped_carriers_of_each_sign_per_cm3": {"300 K": 1.9e+21, "600 K": 2e+21, "900 K": 2.1e+21}, "fermi_level_above_the_conduction_band_bottom_eV": {"300 K": [0.19, 0.19, 0.2, 0.24], "600 K": [0.19, 0.19, 0.19, 0.23], "900 K": [0.18, 0.18, 0.18, 0.23]}, "conductivity_mass_in_electron_masses": {"300 K": [0.85, 0.85, 0.86, 0.96], "600 K": [0.95, 0.95, 0.96, 1.1], "900 K": [1.1, 1.1, 1.1, 1.2]}, "seebeck_mass_in_electron_masses": {"300 K": [1.6, 1.6, 1.6, 1.3], "600 K": [1.5, 1.5, 1.5, 1.1], "900 K": [1.3, 1.3, 1.3, 1.1]}, "highest_power_factor_over_relaxation_time_1e10_W_per_m_K2_s": {"300 K": 0.77, "600 K": 1.7, "900 K": 1.8}, "doping_at_that_power_factor_per_cm3": {"300 K": 1e+17, "600 K": 1e+17, "900 K": 1e+17}, "seebeck_coefficient_at_that_power_factor_microvolt_per_K": {"300 K": -9, "600 K": -13, "900 K": -14}, "overlap_of_these_bands_eV": 0.43}, "structure": {"cell": {"a": 16.066, "b": 4.941, "c": 5.485, "beta": 91.81}, "sites": [["Re", "8f", 0.1816, 0.2331, 0.3905], ["Sb", "4e", 0, 0.696, 0.25], ["O", "8f", 0.0693, 0.4114, 0.4254], ["O", "8f", 0.141, 0.0292, 0.1133], ["O", "8f", 0.2152, 0.4763, 0.6721]], "relaxed_in": "r²SCAN", "starting_structure": "a calculated one from the Materials Project"}, "ground_state": {"method": "r²SCAN", "program": "dft", "energy_above_hull_meV_per_atom": 0, "magnetic_order": "none"}, "notes_on_the_results": {"notes": ["The undoped crystal's own electrons and holes change the coefficient by 10 μV/K or more up to 10²¹ per cm³ at 300 K, up to 10²¹ at 600 K and up to 10²¹ at 900 K, and the second set's often at heavier doping and lower temperature too. Those values hang on the overlap, and on giving electrons and holes the same relaxation time. r²SCAN can close a real gap. HSE06 gives these bands no gap.", "The bands have an overlap of 0.43 eV, against an overlap of 0.54 eV without spin–orbit coupling. A narrow gap or an overlap can change much with the method, and these results with it.", "Within 0.3 eV of their bottom, the conduction bands have minima at a point near k = (0.13, 0.25, −0.1) (2 valleys), at the zone-boundary point k = (1, 0, −0.5) (one valley, 0.03 eV higher), at a point near k = (0.5, 0, −0.5) (2 valleys, 0.05 eV higher) and at a point near k = (0, 0.5, 0) (2 valleys, 0.19 eV higher). Here k is in the reciprocal axes of the conventional cell. Valleys with a barrier of under 15 meV between them count as one. Where two bands cross, the interpolation can make the crossing look like a valley.", "The sums count the calculated bands' states within 1.2 eV of the band edges, with BoltzTraP2's limit on the Fermi function's argument (fd._FD_XMAX) set to 60. For the second set, our script finds the mean squared velocity at each energy in bins of 0.005 meV, on up to eight randomly shifted k-meshes.", "BoltzTraP2 interpolated the bands from 2,748 k-points that symmetry leaves distinct, and misses further points near the edges by about 1 meV. The crystal's lattice planes lie up to 8.0 Å apart, so each k-point near a band edge was put on a line of 16 across the zone, at right angles to those planes. As a check, the sums were repeated with lines of half as many, and with a Fourier series that is smoother from one line to the next, and on a coarser mesh of the interpolated bands, each time with other random shifts. That changes the given tables of Seebeck coefficients and conductivities by 2% or less, with a coefficient's size taken as at least 86 μV/K and at most 500.", "If the real crystal has a gap, even HSE06 may leave it too narrow or closed, since the structure was relaxed without one, which can move the bonds that set it.", "The undoped values hang on the overlap, and the coefficient above all on the assumption that electrons and holes have the same relaxation time. At 300, 600 and 900 K the two sets disagree even in its sign, so the bands alone don't settle it.", "The values without an axis are for grains of all orientations side by side. In so low a symmetry the axes are the conductivity's principal ones, which are found anew at each doping and temperature. It can conduct under 5% as well along the third as it does at best, so the coefficient there is of little use, and a few carriers of the other sign can set it.", "The highest power factor is sought among the dopings of 10¹⁷ to 10²¹ per cm³ that give the coefficient the carriers' own sign, and leave the Fermi level within 0.5 eV of the overlap. At 300, 600 and 900 K it is still rising at one of those limits. At 300, 600 and 900 K its coefficient is under 100 μV/K in size, so the carriers' own conduction of heat would leave a poor thermoelectric."]}, "run_times": {"this_property": ["r²SCAN+SOC single point with band energies, 6 runs (18 atoms, 240 k-points): from 41 s (bands at 68 k-points) to 77 s (bands at 150 k-points) on 16 vCPUs (AMD EPYC), summing to 5.9 min.", "r²SCAN+SOC single point with band energies, 9 runs (18 atoms, 240 k-points): from 93 s (bands at 234 k-points) to 5.2 min (bands at 233 k-points) on 16 vCPUs (Intel Xeon), summing to 31 min.", "BoltzTraP2, band interpolation and Boltzmann transport, 3 runs (18 atoms, 8 bands): from 1.9 min (1,472 irreducible k-points) to 4.1 min (2,748 irreducible k-points) on 16 vCPUs (AMD EPYC), summing to 9.2 min.", "BoltzTraP2, band interpolation and Boltzmann transport (18 atoms, 8 bands, 2,748 irreducible k-points): 1.8 min on 4 vCPUs (AMD EPYC).", "BoltzTraP2, band interpolation and search for valleys (18 atoms, 8 bands, 653 irreducible k-points): 26 s on 4 vCPUs (AMD EPYC).", "Together these used 12 vCPU-hours."]}}